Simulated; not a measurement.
{"formula": "Sc4C3", "space_group": "I-43d", "property": "self-trapping of a carrier as a small polaron", "of": {"carrier": "electron"}, "method": {"name": "r²SCAN supercell at one k-point, searched from several distortions in PBEsol, with the carrier's self-interaction avoided by taking its energy from an orbital of the distorted, neutral cell and its forces from a run with a twentieth of it", "program": "VASP 6.6.1, with our DFT code for the permittivities", "known_error": "In 34 cases in oxides and halides, of which only three were free holes, it agreed with measurement on whether a carrier traps itself."}, "notes": ["A starting distortion around a single atom was calculated for Sc, and for no other element.", "The remaining notes are on the crystal's structure and ground state.", "In an intermetallic compound, boride, carbide or silicide of a transition metal, the gap in r²SCAN can be too wide as well as too narrow."], "structure": {"cell": {"a": 7.203}, "sites": [["Sc", "16c", 0.0491, 0.0491, 0.0491], ["C", "12a", 0.375, 0, 0.25]], "relaxed_in": "r²SCAN", "starting_structure": "a calculated one from the Materials Project"}, "values": {"trapping_energy_eV": 0.0}, "ground_state": {"method": "r²SCAN", "program": "our DFT code", "energy_above_hull_meV_per_atom": 0, "magnetic_order": "none"}, "notes_on_the_results": {"notes": ["The supercell has 56 atoms, and its images lie 10.2 Å apart. In that cell, at one mean-value k-point, away from Γ, VASP relaxed two starting distortions with PBEsol, in which none bound the electron, and then the likeliest of them with r²SCAN. In r²SCAN, at that k-point, the undistorted cell's lowest empty orbital is 98% on Sc, counting only what lies within spheres about the atoms, which would miss much of it if it is s-like.", "No self-trapped electron was found. From the likeliest starting structure it spread too far to count as localised in both functionals, even when the forces that it exerts on the atoms were artificially increased. So the trapping energy is given as 0. A large polaron, wider than the cell, isn't ruled out."]}, "run_times": {"this_property": ["Our DFT code, r²SCAN single point (14 atoms, 4×4×4 k-mesh): 8 s on 4 vCPUs (AMD EPYC).", "Our DFT code, r²SCAN DFPT Γ-point phonons, permittivity and Born charges with their ground state (14 atoms, 6×6×6 k-mesh, 10×10×10 k-mesh for the density and further k-points of its own for the field's response): 57 s on 16 vCPUs (AMD EPYC)."]}}